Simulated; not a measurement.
{"formula": "EuCuW2O8", "space_group": "P-1", "property": "relaxed structure and formation energy", "method": {"name": "r²SCAN+U (U = 3 eV on Cu and 3 eV on W)", "program": "dft", "known_error": "On oxides, oxysalts and halides of mono- and divalent Cu in our tests, each left out of the fit of its elements' energies, it missed measured formation enthalpies by 0.02 eV per atom on average. Its competing phases and elements may have used any of our builds. Put on one zero, their energies agreed within 0.13 meV per atom in nine of ten, but about one magnetic run in fifty ended in another state."}, "notes": ["A learned potential took the relaxation's first steps, and DFT finished it. No distortion of lower symmetry was looked for, except any that an order of spins or orbitals brings, so the crystal may be unstable against one.", "The values with spin–orbit coupling rest on a further run, with no atom moved and the spins started along c. All the others leave it out.", "The hull is built from a list of measured and predicted phases of these elements, in the same method. Most of those were relaxed by a learned potential and then loosely by DFT, which in a few left the potential's cell as it was.", "The energies of the metals with a U, and of O₂, F₂ and Cl₂, each have a shift that is fitted to measured formation enthalpies.", "The states at the Fermi level are averaged over about 0.1 eV.", "A label such as W1 counts that element's sites, in the structure's order.", "r²SCAN can make the volume of a compound of divalent Eu 5% too small. It also binds trivalent Eu too weakly, by about 0.6 eV for each Eu atom beyond its usual error, in our test against measurement.", "The formation energy isn't corrected for spin–orbit coupling.", "r²SCAN+U can choose the wrong magnetic order, or give one to a crystal that really has none."], "caution": "Some of these results are doubtful; see the notes after them.", "values": {"formation_energy_eV_per_atom": -2.288, "energy_above_hull_meV_per_atom": 0, "band_gap_eV": 0.0, "states_at_fermi_level_per_eV_per_atom": 0.63, "unenhanced_sommerfeld_coefficient_mJ_per_K2_per_mol_of_atoms": 1.49, "density_g_per_cm3": 7.43, "volume_Å3_per_atom": 13.24, "magnetic_order": "ferrimagnetic", "kind_of_order_is_decided_in_this_method": true, "net_moment_μB_per_formula_unit": 6.0, "band_gap_with_spin_orbit_eV": 0.0, "states_at_fermi_level_with_spin_orbit_per_eV_per_atom": 0.64, "dimensions_of_bonding": 3, "is_polar": false, "nearest_neighbours_Å": {"W–O": 1.75, "Cu–O": 1.88, "Eu–O": 2.38}, "neighbours": {"Eu": "8 O at 2.38 to 2.66 Å", "Cu": "3 O (1 at 1.88, 1 at 1.92 and 1 at 2.06 Å) [CuO₃, with angles of 100, 108 and 149°; 1 more O at 2.77 Å]", "W1": "6 O (3 at 1.78 to 1.81 and 3 at 2.04 to 2.17 Å) [WO₆ octahedron, uneven bonds, angles 72 to 106°]", "W2": "6 O (5 at 1.75 to 2.06 and 1 at 2.43 Å) [WO₆ octahedron, uneven bonds, angles 72 to 106°]", "O1 and O4": "1 W at 1.80 to 1.81 Å, 1 Cu at 1.88 to 2.06 Å (W–O–Cu 109 to 153°) and 1 Eu at 2.48 to 2.54 Å", "O2": "2 W at 1.96 and 2.04 Å (108° apart) and 1 Eu at 2.45 Å", "O3": "1 W at 1.80 Å and 2 Eu at 2.42 and 2.66 Å", "O5 and O7": "1 W at 1.75 to 1.78 Å and 1 Eu at 2.38 to 2.45 Å", "O6": "2 W at 1.86 and 2.17 Å (114° apart) and 1 Eu at 2.47 Å", "O8": "1 Cu at 1.92 Å and 3 W (1 at 2.06, 1 at 2.10 and 1 at 2.43 Å)"}, "shortest_distances_of_other_pairs_Å": {"Cu–W": 3.16, "W–W": 3.24, "Eu–Cu": 3.36, "Eu–W": 3.53}, "lowest_mixture_of_other_formulas": [{"formula": "Eu2W3O12", "space_group": "C2/c", "share_of_atoms": 0.708, "formation_energy_eV_per_atom": -2.589, "structure_is_from": "the Materials Project"}, {"formula": "WO3", "space_group": "Pbcn", "share_of_atoms": 0.167, "formation_energy_eV_per_atom": -2.2, "structure_is_from": "the Materials Project"}, {"formula": "Cu2O", "space_group": "Pn-3m", "share_of_atoms": 0.125, "formation_energy_eV_per_atom": -0.575, "structure_is_from": "the Materials Project"}], "energy_above_that_mixture_meV_per_atom": -15}, "structure": {"cell": {"a": 7.231, "b": 7.332, "c": 7.538, "alpha": 115.22, "beta": 114.78, "gamma": 91.57}, "sites": [["Eu", "2i", 0.1806, 0.2784, 0.4566], ["Cu", "2i", 0.2205, 0.6902, 0.9585], ["W", "2i", 0.274, 0.3014, 0.0381], ["W", "2i", 0.3519, 0.8946, 0.7001], ["O", "2i", 0.0604, 0.3111, 0.1049], ["O", "2i", 0.15, 0.9935, 0.8065], ["O", "2i", 0.1797, 0.6392, 0.5562], ["O", "2i", 0.1968, 0.3744, 0.822], ["O", "2i", 0.2864, 0.9809, 0.5035], ["O", "2i", 0.3904, 0.1672, 0.2586], ["O", "2i", 0.4656, 0.5339, 0.2662], ["O", "2i", 0.4843, 0.8249, 0.0135]], "relaxed_in": "r²SCAN+U (U = 3 eV on Cu and 3 eV on W)", "before_relaxation": {"source": "a calculated one from the Materials Project", "space_group": "P-1", "cell": {"a": 7.316, "b": 7.446, "c": 7.764, "alpha": 114.99, "beta": 115.61, "gamma": 91.04}, "sites": [["Eu", "2i", 0.189, 0.2791, 0.4641], ["Cu", "2i", 0.2274, 0.6708, 0.9547], ["W", "2i", 0.2687, 0.2977, 0.0394], ["W", "2i", 0.3508, 0.893, 0.7075], ["O", "2i", 0.0434, 0.3098, 0.0883], ["O", "2i", 0.1452, 0.9935, 0.8022], ["O", "2i", 0.1789, 0.6361, 0.5497], ["O", "2i", 0.2019, 0.3704, 0.8203], ["O", "2i", 0.295, 0.9871, 0.5183], ["O", "2i", 0.3836, 0.1695, 0.2515], ["O", "2i", 0.4537, 0.538, 0.2621], ["O", "2i", 0.4772, 0.8228, 0.0028]]}}, "notes_on_the_results": {"notes": ["Through its 8 O, Eu shares edges with 1 Eu and 2 W, and corners with 2 Cu and 6 W. Through its 3 O, Cu shares corners with 2 Eu and 5 W. Through its 6 O, W1 shares edges with 1 Eu and 2 W, and corners with 3 Eu and 3 Cu. Through its 6 O, W2 shares edges with 1 Eu and 3 W, and corners with 3 Eu and 2 Cu.", "The formation energy is relative to distorted bcc Eu (antiferromagnetic in r²SCAN), Cu's fitted energy, W's fitted energy and O₂'s fitted energy.", "Another structure of this formula, one built by analogy with a form of YbCuW₂O₈, in space group P2/c, is level with the crystal, and its volume is about 2% smaller.", "Its Eu has a moment of about 6 μB, which marks it as trivalent, or nearly so. The real trivalent ion has no moment in its ground state, since its orbital moment, which is left out here, cancels its spin. r²SCAN+U also puts its one empty majority-spin 4f level at or just above the Fermi level, which closes any real gap or makes it far too narrow.", "Occupations of the d shells' natural orbitals, out of 1 for each spin, with U = 3 eV on Cu and 3 eV on W: Cu, majority 1.00, 0.99 × 3, 0.96 and minority 1.00, 0.99 × 2, 0.98, 0.72; W1, majority 0.39, 0.38, 0.36, 0.35, 0.34 and minority 0.39, 0.38, 0.35 × 2, 0.33; W2, 0.39 × 2, 0.37, 0.35, 0.32 in both spins.", "The electrons with a U may settle in several states, and this is the lowest that a search found in this cell.", "Its Fermi level lies about 0.2 eV above a gap of about 0.4 eV, with 2 electrons between them for every 24 atoms, and about 0.2 eV below a gap of about 2.1 eV, with 2 holes between them for every 24 atoms. r²SCAN puts europium's filled 4f states too high, which often closes a gap, and then makes its magnetic order unreliable. In that functional the crystal's electrons nearly fill whole bands, so the real one may well be a semiconductor."]}, "run_times": {"relaxation_and_ground_state": ["The learned potential PET-OMat, first guess at the structure, which DFT may not use (24 atoms): 8 s on 4 vCPUs (Intel Xeon).", "r²SCAN+U single point, 26 runs (spin-polarised): from 9 s (24 atoms, 3×3×3 k-mesh, light settings) to 3.7 min (48 atoms, 147 k-points) on 16 vCPUs, summing to 23 min.", "r²SCAN+U search for the lowest filling of the orbitals, 2 runs (24 atoms, 8 k-points, spin-polarised, light settings): 66 s to 6.8 min each on 4 vCPUs (Intel Xeon).", "r²SCAN+U relaxation (24 atoms, 5×5×5 k-mesh, spin-polarised, 7 steps): 2.1 min on 16 vCPUs (Intel Xeon).", "r²SCAN+U single point with band energies, 2 runs (24 atoms, 294 k-points, spin-polarised): 2.4 min (bands at 373 k-points) and 3.7 min (bands at 60 k-points) on 16 vCPUs (Intel Xeon).", "r²SCAN+U single point with density of states (24 atoms, 4×4×4 k-mesh, 8×8×8 k-mesh for the density of states, spin-polarised): 26 s on 16 vCPUs (AMD EPYC).", "r²SCAN+U+SOC single point with density of states (24 atoms, 4×4×4 k-mesh, 8×8×8 k-mesh for the density of states): 7.8 min on 16 vCPUs (Intel Xeon).", "Together these used 11 vCPU-hours."]}}